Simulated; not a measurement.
{"formula": "Ba3InSe4Cl", "space_group": "I4/mcm", "property": "surface energy and band edges", "of": {"face": "(1 0 1)", "termination": "half a plane of BaIn, with Se at 0.41 Å beneath it as cut"}, "method": {"name": "r²SCAN+rVV10 on a slab", "program": "dft"}, "notes": ["The cut leaves half of one plane on each side, and a face that ends in a whole plane can have very different values.", "The cut breaks 13.5 Ba–Se (3.10 to 3.58 Å), 4.0 Ba–Cl (3.24 to 3.79 Å) and 2.7 In–Se (2.55 Å) bonds per nm², for the two new faces together.", "The slab is bare and stoichiometric. A learned potential (PET-OMat) chose its cut and starting positions, from which r²SCAN+rVV10 relaxed it, with its middle held.", "The remaining notes are on the crystal's structure and ground state.", "The gap in r²SCAN+rVV10 is typically 20 to 30% too narrow, by our tests."], "caution": "Some of these results are doubtful; see the notes after them.", "structure": {"cell": {"a": 8.527, "c": 15.142}, "sites": [["Ba", "4a", 0, 0, 0.25], ["Ba", "8h", 0.1527, 0.6527, 0], ["In", "4b", 0, 0.5, 0.25], ["Se", "16l", 0.1627, 0.6627, 0.3575], ["Cl", "4c", 0, 0, 0]], "relaxed_in": "r²SCAN+rVV10", "starting_structure": "a measured one from the Crystallography Open Database", "slab": {"atoms": 72, "thickness_A": 14.9, "surface_cell": {"a": 8.53, "b": 17.38, "gamma": 90.0}}}, "values": {"surface_energy_J_per_m2": null, "ionisation_energy_eV": null, "electron_affinity_eV": null}, "ground_state": {"method": "r²SCAN+rVV10", "program": "dft", "energy_above_hull_meV_per_atom": 0, "magnetic_order": "none"}, "notes_on_the_results": {"notes": ["More than 3.5 Å below the face, neighbouring atoms move 0.8 Å against each other as the slab relaxes, so it may no longer be a piece of this crystal. So its figures are unreliable, and none is given as a value."], "on_the_method": {"known_error": "None applies, since it gives no value."}}, "run_times": {"this_property": ["The learned potential PET-OMat, first guess at the structure, which DFT may not use (18 atoms): 11 s on 4 vCPUs (AMD EPYC).", "The learned potential PET-OMat, screening and relaxations of candidate slabs, 3 runs (at most 128 atoms): from 2.2 min (1 face) to 8.8 min (12 faces) on 16 vCPUs (AMD EPYC), summing to 13 min.", "r²SCAN+rVV10 single point, 10 runs: from 12 s (36 atoms, 24 k-points) to 4.7 min (54 atoms, 42 k-points, cell with vacuum) on 16 vCPUs (Intel Xeon), summing to 15 min.", "r²SCAN+rVV10 single point, 4 runs: from 12 s (18 atoms, 36 k-points) to 84 s (36 atoms, 9 k-points, cell with vacuum) on 4 vCPUs, summing to 2.2 min.", "r²SCAN+rVV10 relaxation in a fixed cell (36 atoms, 4 k-points, cell with vacuum, 5 steps): 2.1 min on 4 vCPUs (Intel Xeon 6975P-C).", "r²SCAN+rVV10 relaxation in a fixed cell, 3 runs (cell with vacuum): from 48 s (54 atoms, 4 k-points, 5 steps) to 2.3 min (72 atoms, 2 k-points, 9 steps) on 16 vCPUs (Intel Xeon), summing to 5.2 min.", "r²SCAN+rVV10 relaxation in a fixed cell (54 atoms, 4 k-points, cell with vacuum, 8 steps): 6 s on one H100 GPU.", "r²SCAN+rVV10 single point with band energies, 2 runs (cell with vacuum): 5.8 min (54 atoms, 9 k-points, bands at 14 k-points) and 9.3 min (90 atoms, 6 k-points, bands at 12 k-points) on 16 vCPUs (Intel Xeon).", "r²SCAN+rVV10 single point with band energies (18 atoms, 16 k-points, bands at 1 k-point): 15 s on 4 vCPUs (Intel Xeon).", "HSE06 single point with band energies (18 atoms, 16 k-points, bands at 2 k-points): 36 s on 16 vCPUs (Intel Xeon).", "HSE06 single point, 2 runs (cell with vacuum): 67 s (36 atoms, 4 k-points) and 2.5 min (54 atoms, 2 k-points) on 16 vCPUs.", "Together these used 14 vCPU-hours and 6 s of an H100.", "These runs were for 4 cuts of its faces together."]}}